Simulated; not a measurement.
{"formula": "Ba2InTcO6", "space_group": "Fm-3m", "property": "relaxed structure and formation energy", "method": {"name": "r²SCAN", "program": "dft", "known_error": "On oxides and halides in our tests, it missed measured formation enthalpies by 0.07 eV per atom and volumes by 1% on average. Its competing phases and elements may have used any of our builds. Put on one zero, their energies agreed within 0.13 meV per atom in nine of ten, but about one magnetic run in fifty ended in another state."}, "notes": ["A learned potential took the relaxation's first steps, and DFT finished it. No distortion of lower symmetry was looked for, except any that an order of spins or orbitals brings, so the crystal may be unstable against one.", "The hull is built from a list of measured and predicted phases of these elements, in the same method. Most of those were relaxed by a learned potential and then loosely by DFT, which in a few left the potential's cell as it was.", "In our tests the cohesive energies of 22 transition metals missed by 0.4 eV per atom on average, and a compound carries its elements' errors in proportion.", "The density takes Tc's mass number as 98.", "The states at the Fermi level are averaged over about 0.1 eV.", "The formation energy is relative to bcc Ba, tetragonal In, hcp Tc and O₂ molecules.", "Our list of phases has no other structure of this formula, so none was compared.", "Technetium has no stable isotope, so this crystal is radioactive.", "Without a U, r²SCAN can turn an insulating oxide or halide with moments into a metal.", "r²SCAN can give a metal moments that are too large, or that the real one lacks, and can choose the wrong order."], "caution": "Some of these results are doubtful; see the notes after them.", "values": {"formation_energy_eV_per_atom": -2.369, "energy_above_hull_meV_per_atom": 0, "cohesive_energy_eV_per_atom": 5.35, "band_gap_eV": 0.0, "states_at_fermi_level_per_eV_per_atom": 0.53, "unenhanced_sommerfeld_coefficient_mJ_per_K2_per_mol_of_atoms": 1.24, "density_g_per_cm3": 6.95, "volume_Å3_per_atom": 13.94, "magnetic_order": "ferromagnetic", "kind_of_order_is_decided_in_this_method": true, "net_moment_μB_per_formula_unit": 2.0, "dimensions_of_bonding": 3, "is_polar": false, "nearest_neighbours_Å": {"Tc–O": 1.97, "In–O": 2.15, "Ba–O": 2.91}, "neighbours": {"Ba": "12 O at 2.91 Å [BaO₁₂ cuboctahedron]", "In": "6 O at 2.15 Å [InO₆ octahedron]", "Tc": "6 O at 1.97 Å [TcO₆ octahedron]", "O": "1 Tc at 1.97 Å, 1 In at 2.15 Å (Tc–O–In 180°) and 4 Ba at 2.91 Å"}, "shortest_distances_of_other_pairs_Å": {"Ba–In": 3.56, "Ba–Tc": 3.56}, "lowest_mixture_of_other_formulas": [{"formula": "Ba3In2TcO9", "space_group": "P-3m1", "share_of_atoms": 0.5, "formation_energy_eV_per_atom": -2.328, "structure_is_from": "OQMD"}, {"formula": "Ba3InTc2O9", "space_group": "P-3m1", "share_of_atoms": 0.5, "formation_energy_eV_per_atom": -2.384, "structure_is_from": "Alexandria"}], "energy_above_that_mixture_meV_per_atom": -12}, "structure": {"cell": {"a": 8.231}, "sites": [["Ba", "8c", 0.25, 0.25, 0.25], ["In", "4a", 0, 0, 0], ["Tc", "4b", 0.5, 0.5, 0.5], ["O", "24e", 0.2612, 0, 0]], "relaxed_in": "r²SCAN", "before_relaxation": {"source": "a calculated one from the Alexandria database", "space_group": "Fm-3m", "cell": {"a": 8.336}, "sites": [["Ba", "8c", 0.25, 0.25, 0.25], ["In", "4a", 0, 0, 0], ["Tc", "4b", 0.5, 0.5, 0.5], ["O", "24e", 0.2611, 0, 0]]}}, "notes_on_the_results": {"notes": ["Through its 12 O, Ba shares faces with 6 Ba, 4 In and 4 Tc, and corners with 12 Ba. Through its 6 O, In shares faces with 8 Ba, and corners with 6 Tc. Through its 6 O, Tc shares faces with 8 Ba, and corners with 6 In.", "The relaxed crystal is itself among the listed phases, one from Alexandria.", "The Tc ions lie on a symmetry axis and, by a rough count from the net moment, may have their d level partly filled. Uniform strains that split it led to no clearly lower state, but no run started from a Jahn–Teller distortion that alternates from ion to ion. So r²SCAN could have missed a gap that needs such a distortion, or an order of the orbitals or charges."]}, "run_times": {"relaxation_and_ground_state": ["The learned potential PET-MAD, first guess at the structure, which DFT may not use (10 atoms): 14 s on 4 vCPUs (AMD EPYC).", "r²SCAN single point, 13 runs: from 3 s (10 atoms, 6×6×6 k-mesh, light settings) to 13 s (10 atoms, 256 k-points, spin-polarised, light settings) on 4 vCPUs, summing to 1.7 min.", "r²SCAN single point, 3 runs (spin-polarised): from 15 s (20 atoms, 392 k-points) to 36 s (40 atoms, 256 k-points) on 16 vCPUs (Intel Xeon), summing to 69 s.", "r²SCAN relaxation, 3 runs (spin-polarised): from 6 s (10 atoms, 7×7×7 k-mesh, 5 steps) to 44 s (40 atoms, 100 k-points, 5 steps) on 16 vCPUs, summing to 62 s.", "r²SCAN single point with band energies (10 atoms, 1,024 k-points, bands at 68 k-points, spin-polarised): 9 s on 16 vCPUs (AMD EPYC).", "r²SCAN single point with band energies (10 atoms, 1,024 k-points, bands at 12 k-points, spin-polarised): 10 s on 4 vCPUs (AMD EPYC).", "Together these used 46 vCPU-minutes."]}}